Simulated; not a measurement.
{"title": "On HfF₄(100), one Hf atom takes 3 C₂H₅ in exchange for the surface's halide", "sort": "ligand exchange", "process": "A model of a step in thermal atomic layer etching. Materials and reagents are varied systematically, so this pair needn't be a known or workable etch.", "surface": "HfF₄(100). The reacting atom is one of the top Hf atoms, chosen for its low coordination. It starts with 6 F as neighbours, of which 1 F is terminal.", "notation": "Each energy is that of its equation's right side less the left, so it's negative where energy is released. What isn't in square brackets is a gas.", "series": [{"series": "On fluorides and fluorinated surfaces, a metal atom takes 3 C₂H₅ in exchange for the surface's halide", "what_changes": "the surface", "here": "HfF₄(100)"}, {"series": "On surfaces of HfF₄, a metal atom takes 3 C₂H₅ in exchange for the surface's halide", "what_changes": "the face or the site", "here": "HfF₄(100)"}, {"series": "On HfF₄(100), one Hf atom takes 3 of an anionic ligand in exchange for the surface's halide", "what_changes": "the ligand", "here": "C₂H₅"}, {"series": "On HfF₄(100), one Hf atom takes one C₂H₅ after another", "what_changes": "their number", "here": 3}], "method": {"slab": "The slab was cut from the crystal, at r²SCAN+rVV10's lattice, as a stoichiometric and nonpolar one whose ending the learned potential PET-MAD chose. Both its sides were relaxed in r²SCAN+rVV10 before its lowest atoms were held. For this record DFT relaxed all but the 54 held atoms of the slab's 160 (Hf₃₂F₁₂₈), in a periodic cell of 12.51 by 12.51 Å at 104° (1.52 nm²) that is 32.5 Å high.", "dft": "Plane-wave PAW DFT in our DFT code, with a cutoff of 570 eV (around which the plane waves fade out), the Γ point alone, Gaussian smearing of 0.02 eV and a dipole correction. Each gas is one molecule in a box, at the same cutoff. Structures were converged on r²SCAN+rVV10's own forces, to 0.03 eV/Å unless a doubt says otherwise, by our optimiser, in which a learned potential only chooses the next point. Each energy is then a single point with a search for lower electronic states, magnetic ones included. The values in HSE06-D3(BJ), rev-vdW-DF2, RPBE and ωB97M-V are such single points on r²SCAN+rVV10's structures, and not those methods' own minima or saddles. RPBE has no dispersion term, so can put a state that dispersion binds, as it does a large adsorbed molecule, far too high.", "search": "Each changed surface was searched with the potential PET-MAD-S 1.6, learned from r²SCAN without spin, with D3(BJ) added, in 480 to 624 relaxations from random starts, short hot dynamics, ligands placed anew and hops of anions. Only forms in which every ligand is whole and bonded to the reacting atom, and no other metal atom has moved by over 1.6 Å, were counted. Those counts include a deeper search, from new starts and with more moves of anions, for the surface with 2 C₂H₅ on its Hf atom and 2 F fewer, the surface with 3 C₂H₅ on its Hf atom and 3 F fewer and the surface without its Hf atom and 4 F. For the surface with 2 C₂H₅ on its Hf atom and 2 F fewer, DFT also relaxed a form that was found from another start, or on the matching slab of Zr. The vacancy was also searched without the limit on moves, which gained 0.1 eV at most. Molecules' shapes and spins were searched with the learned potential OrbMol-v2. DFT relaxed the lowest one or few of each, and its own lowest is given. A lower form may exist.", "crystal": "The bulk crystal is HfF₄ in the space group C2/c, relaxed in r²SCAN+rVV10, with a 3×3×4 mesh of k-points."}, "known_errors": ["This sort missed our check against the temperatures at which chlorosilanes and TiCl₄ begin to etch fluoride powders, which tests only an order. Over 17 cases, the energy of an atom's whole removal from one flat face in r²SCAN+rVV10 put 28 of 38 like pairs (74%) in the measured order, where the mark was 75% and chance gives 50%. Those cases rest on seven slabs, and no other ligand or sort of surface was tested.", "A search with twice the effort and another seed led DFT to a form of one of the changed surfaces over 0.1 eV lower in 11 of 46 repeated cases (by up to 1.33 eV). Those repeats were made without any deeper search. On halides, slabs with 1.5 to 2.1 times the atoms changed 12 cases' energies by 0.076 eV on average (2.1% of their mean size), and by at most 0.22. VASP, on the same structures and where it found the same total moments, changed 26 cases' energies by 0.035 eV on average (1.3% of their mean size), and by at most 0.18. A finer k-mesh changed 24 cases' energies by 0.007 eV on average (0.2% of their mean size), and by at most 0.08.", "With two or more ligands on the atom, one search alone can miss a far lower form. ", "Molecules and crystals passed our check of the changes between like cases, against measured or tabulated enthalpies, which include the vibrations that these energies lack. r²SCAN+rVV10's mean errors, with their shares of the enthalpies' mean size, were 0.17 eV (5%) for 19 sublimations of halides, 0.10 eV (9%) for 13 gaseous dimers and adducts, 0.31 eV (33%) for 9 gas reactions that each exchange two to four F for Cl (half of it from InF₃ alone) and 0.33 eV (35%) for 4 reactions that form gaseous acetylacetonates. In the first two groups its values mostly lie above the enthalpies. On r²SCAN+rVV10's structures the four shares were 4, 8, 50 and 52% in HSE06-D3(BJ); 11, 10, 39 and 46% in rev-vdW-DF2; 43, 42, 41 and 53% in RPBE; 4, 5, 35 and 24% in ωB97M-V.", "Energies are electronic ones, extrapolated to no smearing, with no zero-point, thermal or entropy terms and no spin–orbit coupling. They hold for this slab and coverage, and the slab's size wasn't varied for this case.", "These are differences between minima. No barrier was calculated, nor any decomposition of the ligands, and each gas is the one written molecule, though some would condense or form larger ones."], "values": [{"quantity": "energy to take up the last ligand from its acid", "definition": "[the surface with 2 C₂H₅ on its Hf atom and 2 F fewer] + C₂H₆ → [the surface with 3 C₂H₅ on its Hf atom and 3 F fewer] + HF", "eV": {"r²SCAN+rVV10": 3.15, "HSE06-D3(BJ)": 2.97, "rev-vdW-DF2": 3.01, "ωB97M-V": 3.07}}, {"quantity": "energy for the atom to leave with its ligands", "definition": "[the surface with 3 C₂H₅ on its Hf atom and 3 F fewer] → [the surface without its Hf atom and 4 F] + HfF(C₂H₅)₃", "eV": {"r²SCAN+rVV10": 3.0, "HSE06-D3(BJ)": 2.61, "rev-vdW-DF2": 1.99, "RPBE": -1.0, "ωB97M-V": 3.1}, "agreement": "The 4 methods with dispersion agree on the sign, and span 1.11 eV, or 37% of r²SCAN+rVV10's value. RPBE, without dispersion, has the opposite sign to r²SCAN+rVV10."}, {"quantity": "energy for the atom to leave as its plain halide", "definition": "[the starting surface] → [the surface without its Hf atom and 4 F] + HfF₄", "eV": {"r²SCAN+rVV10": 3.65, "HSE06-D3(BJ)": 3.23, "rev-vdW-DF2": 2.69, "RPBE": 0.81, "ωB97M-V": 3.69}, "agreement": "The 4 methods with dispersion agree on the sign, and span 1.00 eV, or 27% of r²SCAN+rVV10's value. RPBE, without dispersion, has the same sign as r²SCAN+rVV10."}, {"quantity": "energy of the whole removal from this site", "definition": "[the starting surface] + 3 C₂H₆ → [the surface without its Hf atom and 4 F] + HfF(C₂H₅)₃ + 3 HF", "eV": {"r²SCAN+rVV10": 11.12, "HSE06-D3(BJ)": 10.36, "rev-vdW-DF2": 9.98, "RPBE": 8.28, "ωB97M-V": 11.0}, "agreement": "The 4 methods with dispersion agree on the sign, and span 1.14 eV, or 10% of r²SCAN+rVV10's value. RPBE, without dispersion, has the same sign as r²SCAN+rVV10."}, {"quantity": "energy of the whole removal from the bulk crystal", "definition": "[one Hf atom's share of the bulk crystal] + 3 C₂H₆ → HfF(C₂H₅)₃ + 3 HF", "eV": {"r²SCAN+rVV10": 10.2, "HSE06-D3(BJ)": 9.52, "rev-vdW-DF2": 9.26, "RPBE": 7.96, "ωB97M-V": 10.09}, "agreement": "The 4 methods with dispersion agree on the sign, and span 0.94 eV, or 9% of r²SCAN+rVV10's value. RPBE, without dispersion, has the same sign as r²SCAN+rVV10."}, {"quantity": "energy to take up the last ligand from another reagent", "definition": "[the surface with 2 C₂H₅ on its Hf atom and 2 F fewer] + Zn(C₂H₅)₂ → [the surface with 3 C₂H₅ on its Hf atom and 3 F fewer] + ZnF(C₂H₅)", "eV": {"r²SCAN+rVV10": 1.83, "HSE06-D3(BJ)": 1.75, "rev-vdW-DF2": 1.74, "ωB97M-V": 1.81}}, {"quantity": "energy of the whole removal from this site by that reagent", "definition": "[the starting surface] + 3 Zn(C₂H₅)₂ → [the surface without its Hf atom and 4 F] + HfF(C₂H₅)₃ + 3 ZnF(C₂H₅)", "eV": {"r²SCAN+rVV10": 7.16, "HSE06-D3(BJ)": 6.71, "rev-vdW-DF2": 6.18, "RPBE": 4.43, "ωB97M-V": 7.22}, "agreement": "The 4 methods with dispersion agree on the sign, and span 1.04 eV, or 15% of r²SCAN+rVV10's value. RPBE, without dispersion, has the same sign as r²SCAN+rVV10."}], "notes": ["In the search for the surface with 2 C₂H₅ on its Hf atom and 2 F fewer, the learned potential met a form 1.88 eV below the given one, in which a ligand broke up or bonded to another atom than a metal's, and which DFT didn't calculate. That potential is unreliable where electrons pass to such a metal: it put a hydride on ZrF₄ 2.2 eV lower with its H moved to an F, which in r²SCAN+rVV10 is 2.7 eV higher.", "With 2 C₂H₅, a form with a ligand on a neighbouring atom may lie lower.", "In the search for the surface with 3 C₂H₅ on its Hf atom and 3 F fewer, the learned potential met a form 2.54 eV below its own lowest, in which a ligand broke up or bonded to another atom than a metal's, and which DFT didn't calculate. That potential is unreliable where electrons pass to such a metal: it put a hydride on ZrF₄ 2.2 eV lower with its H moved to an F, which in r²SCAN+rVV10 is 2.7 eV higher.", "With 3 C₂H₅, a form with a ligand on a neighbouring atom may lie lower."], "states": {"about": "All of these are r²SCAN+rVV10's, unless a key names another method. An atom's number is its place in the cell, and a bonded neighbour is any atom within about 1.3 times the sum of the covalent radii. A slab's gap and edges are those of the whole thin slab at its k-points, surface states and underside included, so they aren't the material's own. Where a molecule has no bound empty level, its LUMO is a state of its box. The dipole is the whole cell's, and is positive where its positive end is on top. Numbers differ from state to state. Positions are those of the reacting atom, its ligands and their bonded neighbours, or of the atoms around a vacancy, with the vacuum along +z.", "each": [{"state": "the starting surface", "formula": "Hf₃₂F₁₂₈", "bonds_that_tie_it_to_the_surface_Å": {"Hf30": [2.02, 2.02, 2.04, 2.11]}, "bader_charges_e": {"Hf30": 2.91}, "gap_eV": {"r²SCAN+rVV10": 6.05, "HSE06-D3(BJ)": 7.61}, "band_edges_from_the_vacuum_eV": {"r²SCAN+rVV10": {"highest_filled": -10.83, "lowest_empty": -4.78}, "HSE06-D3(BJ)": {"highest_filled": -11.99, "lowest_empty": -4.38}}, "dipole_e_Å": 0.0, "positions_Å": "Hf30 4.20 6.51 17.83; F109 5.38 6.00 16.17; F117 4.10 4.52 18.15; F128 5.95 7.34 18.35; F134 3.69 8.34 17.14; F139 2.76 6.08 16.46; F148 3.32 6.80 19.46"}, {"state": "the surface with 2 C₂H₅ on its Hf atom and 2 F fewer", "formula": "Hf₃₂C₄H₁₀F₁₂₆", "other_starts_relaxed_by_dft_lie_higher_by_eV": [0.12, 0.37, 0.4, 0.41, 0.49], "bonded_neighbours_Å": {"Hf30": "F133 2.08, F144 2.09, F109 2.21, F141 2.24, F138 2.26, C159 2.18, C166 2.25, C160 2.80"}, "bonds_that_tie_it_to_the_surface_Å": {"Hf30": [2.08, 2.09, 2.21, 2.24, 2.26]}, "ligands'_bonds_to_metal_atoms_Å": ["C₂H₅: C159–Hf30 2.18", "C₂H₅: C166–Hf30 2.25"], "rise_from_its_starting_place_Å": 0.18, "bader_charges_e": {"Hf30": 2.59, "C159": -0.42, "C166": -0.38, "sum over the ligands": -0.93}, "gap_eV": {"r²SCAN+rVV10": 2.36, "HSE06-D3(BJ)": 3.38}, "dipole_e_Å": 0.39}, {"state": "the surface with 3 C₂H₅ on its Hf atom and 3 F fewer", "formula": "Hf₃₂C₆H₁₅F₁₂₅", "other_starts_relaxed_by_dft_lie_higher_by_eV": [0.69, 0.84, 0.96, 0.96, 1.0, 1.48], "bonded_neighbours_Å": {"Hf30": "H174 2.13, F118 2.13, F128 2.17, F138 2.26, F109 2.28, C158 2.20, C165 2.25, C172 2.49, C173 2.85"}, "bonds_that_tie_it_to_the_surface_Å": {"Hf30": [2.13, 2.17, 2.26, 2.28]}, "ligands'_bonds_to_metal_atoms_Å": ["C₂H₅: C158–Hf30 2.20", "C₂H₅: C165–Hf30 2.25", "C₂H₅: C172–Hf24 2.25, C172–Hf30 2.49, H174–Hf30 2.13"], "rise_from_its_starting_place_Å": 0.25, "bader_charges_e": {"Hf30": 2.54, "C158": -0.46, "C165": -0.4, "C172": -0.55, "sum over the ligands": -1.48}, "gap_eV": {"r²SCAN+rVV10": 2.56, "HSE06-D3(BJ)": 3.59}, "band_edges_from_the_vacuum_eV": {"r²SCAN+rVV10": {"highest_filled": -6.7, "lowest_empty": -4.15}, "HSE06-D3(BJ)": {"highest_filled": -7.33, "lowest_empty": -3.74}}, "dipole_e_Å": 0.53, "positions_Å": "Hf24 2.94 2.41 17.93; Hf30 4.29 6.63 18.08; F109 5.53 6.15 16.22; F118 3.52 8.38 17.15; F128 5.80 8.19 18.01; F138 2.93 6.04 16.38; C158 3.81 7.55 20.02; C159 4.75 8.60 20.63; H160 3.73 6.70 20.71; H161 2.80 7.98 19.98; H162 4.76 9.51 20.03; H163 5.78 8.24 20.71; H164 4.43 8.89 21.64; C165 6.07 5.49 18.86; C166 6.31 5.28 20.35; H167 7.00 5.88 18.41; H168 5.96 4.50 18.39; H169 5.44 4.85 20.86; H170 6.54 6.22 20.85; H171 7.15 4.60 20.54; C172 3.18 4.50 18.73; C173 1.90 5.32 18.90; H174 3.72 4.61 17.77; H175 3.87 4.49 19.57; H176 1.98 6.41 18.72; H177 1.09 4.98 18.25; H178 1.57 5.23 19.93"}, {"state": "C₂H₆", "formula": "C₂H₆", "bonded_neighbours_Å": {"H1": "C2 1.09"}, "bader_charges_e": {"H1": -0.02, "C2": 0.06}}, {"state": "HF", "formula": "HF", "bonded_neighbours_Å": {"H1": "F2 0.92"}, "bader_charges_e": {"H1": 0.72, "F2": -0.72}}, {"state": "the surface without its Hf atom and 4 F", "formula": "Hf₃₁F₁₂₄", "other_starts_relaxed_by_dft_lie_higher_by_eV": [0.05, 0.13, 0.31], "bonded_neighbours_Å": {"F136": "Hf30 1.91", "F115": "Hf24 1.88", "Hf24": "F115 1.88, F140 1.89, F141 2.03, F116 2.07, F121 2.11, F130 2.13", "Hf29": "F143 1.86, F129 2.03, F123 2.05, F128 2.06, F127 2.06, F137 2.08", "Hf22": "F52 2.02, F50 2.03, F112 2.04, F53 2.04, F45 2.08, F118 2.08, F111 2.09", "F126": "Hf21 1.88", "Hf25": "F139 1.88, F131 1.91, F122 2.13, F141 2.14, F117 2.15, F114 2.16, F108 2.20"}, "gap_eV": {"r²SCAN+rVV10": 5.8, "HSE06-D3(BJ)": 7.39}, "dipole_e_Å": -0.1, "positions_Å": "Hf21 -1.84 -3.47 17.81; Hf22 -2.16 -6.42 15.01; Hf24 2.93 2.53 17.92; Hf25 -0.41 0.39 17.89; Hf29 2.57 10.26 16.90; F115 2.97 4.06 19.01; F126 -1.27 -4.56 19.22; F136 2.88 6.15 16.21"}, {"state": "HfF(C₂H₅)₃", "formula": "HfC₆H₁₅F", "other_starts_relaxed_by_dft_lie_higher_by_eV": [0.0], "bonded_neighbours_Å": {"Hf1": "F2 1.90, C17 2.18, C3 2.20, C10 2.20, C18 2.83"}, "bader_charges_e": {"Hf1": 2.33, "F2": -0.72, "C3": -0.47, "C10": -0.47, "C17": -0.46}, "homo_lumo_gap_eV": {"r²SCAN+rVV10": 4.73, "HSE06-D3(BJ)": 5.68}, "positions_Å": "Hf1 7.96 7.98 8.67; F2 7.01 6.38 8.32; C3 7.67 8.47 10.79; C4 7.82 7.22 11.67; H5 6.69 8.94 10.96; H6 8.41 9.23 11.08; H7 7.06 6.48 11.44; H8 7.75 7.44 12.74; H9 8.79 6.73 11.51; C10 10.11 7.64 8.33; C11 10.65 8.17 6.99; H12 10.66 8.10 9.17; H13 10.30 6.56 8.41; H14 10.53 9.25 6.90; H15 11.71 7.96 6.86; H16 10.13 7.72 6.14; C17 7.36 9.68 7.44; C18 8.15 10.76 8.21; H19 6.30 9.95 7.35; H20 7.76 9.56 6.43; H21 9.10 10.39 8.62; H22 7.58 11.14 9.06; H23 8.42 11.61 7.59"}, {"state": "HfF₄", "formula": "HfF₄", "bonded_neighbours_Å": {"Hf1": "F5 1.89, F2 1.89, F4 1.89, F3 1.89"}, "bader_charges_e": {"Hf1": 2.78, "F5": -0.69}}, {"state": "Zn(C₂H₅)₂", "formula": "ZnC₄H₁₀", "bonded_neighbours_Å": {"Zn1": "C2 1.93, C9 1.93"}, "bader_charges_e": {"Zn1": 0.78, "C9": -0.31}}, {"state": "ZnF(C₂H₅)", "formula": "ZnC₂H₅F", "bonded_neighbours_Å": {"Zn1": "F2 1.74, C3 1.90"}, "bader_charges_e": {"Zn1": 0.99, "F2": -0.72, "C3": -0.27}}]}, "run_times": ["r²SCAN+rVV10 relaxation in our DFT code, with the learned potential PET-MAD choosing the steps, 22 runs (155 to 178 atoms): 59 to 1,175 s each on 16 vCPUs (AMD EPYC, Intel Xeon).", "r²SCAN+rVV10 single point in our DFT code, with a search for lower electronic states, 22 runs (155 to 178 atoms): 144 to 872 s each on 16 vCPUs (AMD EPYC, Intel Xeon).", "search for low forms with the learned potential PET-MAD and D3(BJ), 7 runs (155 to 178 atoms): 2,255 to 6,052 s each on 16 vCPUs (AMD EPYC, Intel Xeon).", "search for low forms with the learned potential PET-MAD and D3(BJ), 3 runs (155 to 160 atoms): 2,916 to 3,122 s each on 32 vCPUs (AMD EPYC).", "rev-vdW-DF2 single point in our DFT code, with a search for lower electronic states, 5 runs (155 to 178 atoms): 68 to 217 s each on 16 vCPUs (AMD EPYC, Intel Xeon).", "RPBE single point in our DFT code, with a search for lower electronic states, 5 runs (155 to 178 atoms): 55 to 361 s each on 16 vCPUs (AMD EPYC, Intel Xeon).", "HSE06-D3(BJ) single point in our DFT code, with a search for lower electronic states, 2 runs (155 to 160 atoms): 26 to 29 s each on one H200.", "ωB97M-V single point in our DFT code, with a search for lower electronic states, 2 runs (155 to 160 atoms): 72 to 75 s each on one H200.", "HSE06-D3(BJ) single point in our DFT code, with a search for lower electronic states, 2 runs (155 to 172 atoms): 26 to 33 s each on one H100.", "ωB97M-V single point in our DFT code, with a search for lower electronic states, 2 runs (155 to 172 atoms): 77 to 91 s each on one H100.", "HSE06-D3(BJ) single point in our DFT code, with a search for lower electronic states (178 atoms): 793 s on 16 vCPUs (AMD EPYC).", "a run of our DFT code that needed more memory (178 atoms): 3,111 s on 16 vCPUs (Intel Xeon).", "ωB97M-V single point in our DFT code, with a search for lower electronic states (178 atoms): 1,741 s on 32 vCPUs (AMD EPYC).", "search for a molecule's low forms with the learned potential OrbMol-v2, 6 runs (2 to 23 atoms): 11 to 92 s each on 8 vCPUs (AMD EPYC, Intel Xeon).", "r²SCAN+rVV10 relaxation of a molecule in our DFT code, with the learned potential OrbMol-v2 choosing the steps, 7 runs (2 to 23 atoms): 12 to 111 s each on 16 vCPUs (AMD EPYC).", "r²SCAN+rVV10 single point of a molecule in our DFT code, with a search for lower electronic states, 5 runs (2 to 15 atoms): 32 to 57 s each on 8 vCPUs (AMD EPYC).", "rev-vdW-DF2 single point of a molecule in our DFT code, with a search for lower electronic states, 5 runs (2 to 15 atoms): 18 to 36 s each on 8 vCPUs (AMD EPYC).", "RPBE single point of a molecule in our DFT code, with a search for lower electronic states, 5 runs (2 to 15 atoms): 9 to 18 s each on 8 vCPUs (AMD EPYC).", "HSE06-D3(BJ) single point of a molecule in our DFT code, with a search for lower electronic states, 2 runs (2 to 8 atoms): 19 to 24 s each on 8 vCPUs (AMD EPYC).", "ωB97M-V single point of a molecule in our DFT code, with a search for lower electronic states, 2 runs (2 to 8 atoms): 65 to 66 s each on 8 vCPUs (AMD EPYC).", "r²SCAN+rVV10 single point of a molecule in our DFT code, with a search for lower electronic states, 2 runs (23 atoms): 56 to 113 s each on 16 vCPUs (AMD EPYC, Intel Xeon).", "rev-vdW-DF2 single point of a molecule in our DFT code, with a search for lower electronic states (23 atoms): 48 s on 16 vCPUs (Intel Xeon).", "RPBE single point of a molecule in our DFT code, with a search for lower electronic states (23 atoms): 20 s on 16 vCPUs (AMD EPYC).", "HSE06-D3(BJ) single point of a molecule in our DFT code, with a search for lower electronic states, 4 runs (5 to 23 atoms): 10 to 14 s each on one H200.", "ωB97M-V single point of a molecule in our DFT code, with a search for lower electronic states, 3 runs (9 to 23 atoms): 15 to 25 s each on one H200.", "ωB97M-V single point of a molecule in our DFT code, with a search for lower electronic states (5 atoms): 17 s on one H100.", "r²SCAN+rVV10 single point of the bulk crystal in our DFT code, with a search for lower electronic states (30 atoms): 32 s on 16 vCPUs (AMD EPYC).", "rev-vdW-DF2 single point of the bulk crystal in our DFT code, with a search for lower electronic states (30 atoms): 13 s on 16 vCPUs (AMD EPYC).", "RPBE single point of the bulk crystal in our DFT code, with a search for lower electronic states (30 atoms): 12 s on 16 vCPUs (AMD EPYC).", "HSE06-D3(BJ) single point of the bulk crystal in our DFT code, with a search for lower electronic states (30 atoms): 26 s on one H200.", "ωB97M-V single point of the bulk crystal in our DFT code, with a search for lower electronic states (30 atoms): 43 s on one H200."]}